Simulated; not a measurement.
{"formula": "ZrCu2Al5", "space_group": "I4/mmm", "property": "orbital make-up of the electronic states", "method": {"name": "r²SCAN, with Löwdin's projections of the states", "program": "our DFT code", "known_error": "In our tests on 61 crystals, our DFT code and VASP agreed within 0.05 eV on a centre and 1 point on a share nine times in ten, but another choice of orbitals often changes a share by 10 to 60% of itself, and typically moves a centre by 0.1 eV, or by 0.3 for an early metal's d and 0.7 for a metal's p."}, "notes": ["Our DFT code projects the states on free atoms' orbitals, made orthogonal by Löwdin's method, and our own script averages over energy, so counts and shares are approximate.", "A shell's centre is the mean energy of the middle 80% of its filled states, over all its element's atoms, and its marks are the means around their 10% and 90% points. Its count includes its share of the bonds, so a formally empty shell has one too.", "Energies are from the Fermi level, and states are counted down to −12 eV, or −17 for Zr 4d and Al 3p. A shell may have gaps between its marks, so its centre is a mean and needn't be a level. Weight in a distant band can pull a mark far out, and the centre too.", "Densities of states are of both spins, and are converged to about 5%, except beside narrow peaks and in dips. Those at the Fermi level are averaged over about 0.1 eV, so beside a steep edge they take in its tail.", "The rest of the states lies in shells that aren't named, such as most elements' outer s, or in no orbital, as between the atoms. Most metals' empty p shells aren't projected on, so their neighbours' counts and shares take in part of that weight."], "values": {"filled_shells": {"Zr 4d": {"electrons_per_atom": 3.6, "centre_eV": -2.71, "lower_mark_eV": -5.9, "upper_mark_eV": -0.8}, "Cu 3d": {"electrons_per_atom": 9.7, "centre_eV": -4.63, "lower_mark_eV": -5.7, "upper_mark_eV": -3.5}, "Al 3p": {"electrons_per_atom": 2.3, "centre_eV": -4.42, "lower_mark_eV": -8.6, "upper_mark_eV": -1.4}}, "states_at_the_fermi_level_per_eV_per_atom": 0.24, "mean_states_per_eV_per_atom_in_ranges_from_the_fermi_level": {"−1.5 to 0 eV": 0.22, "−0.3 to 0 eV": 0.23, "0 to 0.3 eV": 0.29, "0 to 1.5 eV": 0.43}, "shares_at_the_fermi_level_percent": {"Al 3p": 43, "Zr 4d": 28, "Cu 3d": 5, "the rest": 24}, "states_at_the_fermi_level_per_eV_per_atom_of_its_element": {"Zr 4d": 0.53, "Cu 3d": 0.047, "Al 3p": 0.16}}, "structure": {"cell": {"a": 4.077, "c": 14.454}, "sites": [["Zr", "2a", 0, 0, 0], ["Cu", "4e", 0, 0, 0.2434], ["Al", "2b", 0, 0, 0.5], ["Al", "8g", 0, 0.5, 0.1442]], "relaxed_in": "r²SCAN", "starting_structure": "a calculated one, made by putting other elements into a structure from the Materials Project or the Crystallography Open Database and relaxing it with the learned potential PET-OMat"}, "ground_state": {"method": "r²SCAN", "program": "our DFT code", "energy_above_hull_meV_per_atom": 19, "magnetic_order": "none"}, "notes_on_the_results": {"notes": ["Within 1.5 eV of the Fermi level the density of states, per eV and atom and averaged over about 0.1 eV, is highest (0.58) at +1.30 eV. Within 1.5 eV of the Fermi level it is lowest (0.16) at −0.60 eV."]}, "run_times": {"this_property": ["Our DFT code, r²SCAN single point with density of states (8 atoms, 9×9×9 k-mesh, 17×17×17 k-mesh for the density of states): 12 s on 16 vCPUs (AMD EPYC)."]}}